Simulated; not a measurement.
{"series": "Ions by the loss of L from Hf(OMe)4L (L neutral), in the gas", "what_changes": "the ligand L", "about": "These values are gathered from the members' own records, and the series may have further members that aren't given here. A pair of members is compared in the methods that have both. The methods disagree on it if two put it in opposite orders, each by more than any stated margin, and it's otherwise too close to tell if one is within that margin. Signs are counted likewise. A percentage is null where the mean size is within the margin. Agreement between methods doesn't show that they're right.", "quantities": [{"quantity": "the threshold at 0 K of dissociative ionisation, in eV", "methods_and_checks": ["A threshold is the least energy that an electron has to bring for the parts at rest, with no barrier or resonance calculated, and a negative one means that the step gives out energy. Single points in PySCF, in a triple-zeta basis with diffuse functions (quadruple zeta for CCSD(T)), on ωB97X-D3(BJ) structures, with a shared spin–orbit shift and, unless the value is vertical, zero-point energy. A member may never have been made. Each ion has the lowest form that any start reached. Other isomers weren't searched for, and may lie lower. The check that follows covers only the members that are marked as within it. On 16 measured thresholds of dissociative ionisation (of halomethanes, three hydrides and three carbonyls), ωB97M-V is off by a mean of 0.25 eV (2.1%), which passes the limit of 3% that was set beforehand, as do its trends."], "members": [{"member": "e⁻ + Hf(OMe)4(CO) → Hf(OMe)4⁺ + CO + 2 e⁻ (L = CO, carbonyl)", "ωB97M-V": 9.22, "PBE0-D3(BJ)": 9.05, "r²SCAN-D4": 8.87, "B2GP-PLYP-D3(BJ)": 9.29}, {"member": "e⁻ + Hf(OMe)4(PH3) → Hf(OMe)4⁺ + PH3 + 2 e⁻ (L = PH3, phosphine)", "ωB97M-V": 9.21, "PBE0-D3(BJ)": 9.05, "r²SCAN-D4": 8.86, "B2GP-PLYP-D3(BJ)": 9.35}, {"member": "e⁻ + Hf(OMe)4(PMe3) → Hf(OMe)4⁺ + PMe3 + 2 e⁻ (L = PMe3, trimethylphosphine)", "ωB97M-V": 9.61, "PBE0-D3(BJ)": 9.47, "r²SCAN-D4": 9.26, "B2GP-PLYP-D3(BJ)": 9.77}, {"member": "e⁻ + Hf(OMe)4(AsH3) → Hf(OMe)4⁺ + AsH3 + 2 e⁻ (L = AsH3, arsine)", "ωB97M-V": 9.19, "PBE0-D3(BJ)": 9.02, "r²SCAN-D4": 8.82, "B2GP-PLYP-D3(BJ)": 9.34}, {"member": "e⁻ + Hf(OMe)4(NHMe2) → Hf(OMe)4⁺ + HNMe2 + 2 e⁻ (L = NHMe2, dimethylamine)", "ωB97M-V": 9.91, "PBE0-D3(BJ)": 9.64, "r²SCAN-D4": 9.51, "B2GP-PLYP-D3(BJ)": 9.99}, {"member": "e⁻ + Hf(OMe)4(NMe3) → Hf(OMe)4⁺ + NMe3 + 2 e⁻ (L = NMe3, trimethylamine)", "ωB97M-V": 9.93, "PBE0-D3(BJ)": 9.64, "r²SCAN-D4": 9.5, "B2GP-PLYP-D3(BJ)": 10.02}, {"member": "e⁻ + Hf(OMe)4(py) → Hf(OMe)4⁺ + pyridine + 2 e⁻ (L = py, pyridine)", "ωB97M-V": 9.8, "PBE0-D3(BJ)": 9.56, "r²SCAN-D4": 9.42, "B2GP-PLYP-D3(BJ)": 9.89}, {"member": "e⁻ + Hf(OMe)4(NCMe) → Hf(OMe)4⁺ + MeCN + 2 e⁻ (L = NCMe, acetonitrile)", "ωB97M-V": 9.43, "PBE0-D3(BJ)": 9.21, "r²SCAN-D4": 9.07, "B2GP-PLYP-D3(BJ)": 9.5}, {"member": "e⁻ + Hf(OMe)4(OH2) → Hf(OMe)4⁺ + H2O + 2 e⁻ (L = OH2, aqua)", "ωB97M-V": 9.56, "PBE0-D3(BJ)": 9.31, "r²SCAN-D4": 9.2, "B2GP-PLYP-D3(BJ)": 9.59}, {"member": "e⁻ + Hf(OMe)4(OMe2) → Hf(OMe)4⁺ + Me2O + 2 e⁻ (L = OMe2, dimethyl ether)", "ωB97M-V": 9.63, "PBE0-D3(BJ)": 9.33, "r²SCAN-D4": 9.22, "B2GP-PLYP-D3(BJ)": 9.7}, {"member": "e⁻ + Hf(OMe)4(thf) → Hf(OMe)4⁺ + THF + 2 e⁻ (L = thf, tetrahydrofuran)", "ωB97M-V": 9.72, "PBE0-D3(BJ)": 9.41, "r²SCAN-D4": 9.3, "B2GP-PLYP-D3(BJ)": 9.78}, {"member": "e⁻ + Hf(OMe)4(SMe2) → Hf(OMe)4⁺ + Me2S + 2 e⁻ (L = SMe2, dimethyl sulfide)", "ωB97M-V": 9.54, "PBE0-D3(BJ)": 9.34, "r²SCAN-D4": 9.18, "B2GP-PLYP-D3(BJ)": 9.66}], "agreement": {"margin": 0.05, "all methods": {"on_each_member's_sign": {"agree": 12, "disagree": 0}, "on_each_pair's_order": {"agree": 56, "disagree": 1, "too_close_to_tell": 9}}, "PBE0-D3(BJ) against ωB97M-V": {"on_each_member's_sign": {"agree": 12, "disagree": 0}, "on_each_pair's_order": {"agree": 56, "disagree": 1, "too_close_to_tell": 9}, "mean_difference": -0.227, "mean_absolute_difference_as_percent_of_the_mean_size": 2.4, "mean_absolute_difference_in_changes_between_members_as_percent_of_their_mean_size": 22.9}, "r²SCAN-D4 against ωB97M-V": {"on_each_member's_sign": {"agree": 12, "disagree": 0}, "on_each_pair's_order": {"agree": 56, "disagree": 0, "too_close_to_tell": 10}, "mean_difference": -0.378, "mean_absolute_difference_as_percent_of_the_mean_size": 4.0, "mean_absolute_difference_in_changes_between_members_as_percent_of_their_mean_size": 10.9}, "B2GP-PLYP-D3(BJ) against ωB97M-V": {"on_each_member's_sign": {"agree": 12, "disagree": 0}, "on_each_pair's_order": {"agree": 57, "disagree": 0, "too_close_to_tell": 9}, "mean_difference": 0.0942, "mean_absolute_difference_as_percent_of_the_mean_size": 1.0, "mean_absolute_difference_in_changes_between_members_as_percent_of_their_mean_size": 15.0}}}, {"quantity": "the threshold at 0 K of dissociative attachment, with the electron on what remains, in eV", "methods_and_checks": ["A threshold is the least energy that an electron has to bring for the parts at rest, with no barrier or resonance calculated, and a negative one means that the step gives out energy. Single points in PySCF, in a triple-zeta basis with diffuse functions (quadruple zeta for CCSD(T)), on ωB97X-D3(BJ) structures, with a shared spin–orbit shift and, unless the value is vertical, zero-point energy. A member may never have been made. Each ion has the lowest form that any start reached. Other isomers weren't searched for, and may lie lower. Thresholds of attachment aren't checked against measurements."], "members": [{"member": "e⁻ + Hf(OMe)4(CO) → Hf(OMe)4⁻ + CO (L = CO, carbonyl)", "ωB97M-V": 0.87, "PBE0-D3(BJ)": 0.81, "r²SCAN-D4": 0.73, "B2GP-PLYP-D3(BJ)": 0.94}, {"member": "e⁻ + Hf(OMe)4(PH3) → Hf(OMe)4⁻ + PH3 (L = PH3, phosphine)", "ωB97M-V": 0.86, "PBE0-D3(BJ)": 0.82, "r²SCAN-D4": 0.72, "B2GP-PLYP-D3(BJ)": 1.0}, {"member": "e⁻ + Hf(OMe)4(PMe3) → Hf(OMe)4⁻ + PMe3 (L = PMe3, trimethylphosphine)", "ωB97M-V": 1.26, "PBE0-D3(BJ)": 1.23, "r²SCAN-D4": 1.12, "B2GP-PLYP-D3(BJ)": 1.42}, {"member": "e⁻ + Hf(OMe)4(AsH3) → Hf(OMe)4⁻ + AsH3 (L = AsH3, arsine)", "ωB97M-V": 0.84, "PBE0-D3(BJ)": 0.78, "r²SCAN-D4": 0.68, "B2GP-PLYP-D3(BJ)": 0.99}, {"member": "e⁻ + Hf(OMe)4(NHMe2) → Hf(OMe)4⁻ + HNMe2 (L = NHMe2, dimethylamine)", "ωB97M-V": 1.56, "PBE0-D3(BJ)": 1.41, "r²SCAN-D4": 1.37, "B2GP-PLYP-D3(BJ)": 1.64}, {"member": "e⁻ + Hf(OMe)4(NMe3) → Hf(OMe)4⁻ + NMe3 (L = NMe3, trimethylamine)", "ωB97M-V": 1.58, "PBE0-D3(BJ)": 1.4, "r²SCAN-D4": 1.36, "B2GP-PLYP-D3(BJ)": 1.67}, {"member": "e⁻ + Hf(OMe)4(py) → Hf(OMe)4⁻ + pyridine (L = py, pyridine)", "ωB97M-V": 1.45, "PBE0-D3(BJ)": 1.32, "r²SCAN-D4": 1.28, "B2GP-PLYP-D3(BJ)": 1.54}, {"member": "e⁻ + Hf(OMe)4(NCMe) → Hf(OMe)4⁻ + MeCN (L = NCMe, acetonitrile)", "ωB97M-V": 1.08, "PBE0-D3(BJ)": 0.98, "r²SCAN-D4": 0.93, "B2GP-PLYP-D3(BJ)": 1.15}, {"member": "e⁻ + Hf(OMe)4(OH2) → Hf(OMe)4⁻ + H2O (L = OH2, aqua)", "ωB97M-V": 1.21, "PBE0-D3(BJ)": 1.08, "r²SCAN-D4": 1.05, "B2GP-PLYP-D3(BJ)": 1.24}, {"member": "e⁻ + Hf(OMe)4(OMe2) → Hf(OMe)4⁻ + Me2O (L = OMe2, dimethyl ether)", "ωB97M-V": 1.28, "PBE0-D3(BJ)": 1.1, "r²SCAN-D4": 1.08, "B2GP-PLYP-D3(BJ)": 1.34}, {"member": "e⁻ + Hf(OMe)4(thf) → Hf(OMe)4⁻ + THF (L = thf, tetrahydrofuran)", "ωB97M-V": 1.37, "PBE0-D3(BJ)": 1.18, "r²SCAN-D4": 1.16, "B2GP-PLYP-D3(BJ)": 1.43}, {"member": "e⁻ + Hf(OMe)4(SMe2) → Hf(OMe)4⁻ + Me2S (L = SMe2, dimethyl sulfide)", "ωB97M-V": 1.19, "PBE0-D3(BJ)": 1.11, "r²SCAN-D4": 1.04, "B2GP-PLYP-D3(BJ)": 1.31}], "agreement": {"margin": 0.05, "all methods": {"on_each_member's_sign": {"agree": 12, "disagree": 0}, "on_each_pair's_order": {"agree": 56, "disagree": 0, "too_close_to_tell": 10}}, "PBE0-D3(BJ) against ωB97M-V": {"on_each_member's_sign": {"agree": 12, "disagree": 0}, "on_each_pair's_order": {"agree": 56, "disagree": 0, "too_close_to_tell": 10}, "mean_difference": -0.111, "mean_absolute_difference_as_percent_of_the_mean_size": 9.1, "mean_absolute_difference_in_changes_between_members_as_percent_of_their_mean_size": 22.2}, "r²SCAN-D4 against ωB97M-V": {"on_each_member's_sign": {"agree": 12, "disagree": 0}, "on_each_pair's_order": {"agree": 56, "disagree": 0, "too_close_to_tell": 10}, "mean_difference": -0.169, "mean_absolute_difference_as_percent_of_the_mean_size": 14.0, "mean_absolute_difference_in_changes_between_members_as_percent_of_their_mean_size": 10.8}, "B2GP-PLYP-D3(BJ) against ωB97M-V": {"on_each_member's_sign": {"agree": 12, "disagree": 0}, "on_each_pair's_order": {"agree": 57, "disagree": 0, "too_close_to_tell": 9}, "mean_difference": 0.0933, "mean_absolute_difference_as_percent_of_the_mean_size": 7.7, "mean_absolute_difference_in_changes_between_members_as_percent_of_their_mean_size": 15.4}}}]}